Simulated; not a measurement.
{"formula": "Ba3MgRu2O9", "space_group": "P6_3/mmc", "property": "surface energy and band edges", "of": {"face": "(1 0 -1 0)", "termination": "half a plane of Ba2Mg2, with O at 0.16 Å beneath it as cut"}, "method": {"name": "r²SCAN on a slab, with HSE06 for the band edges that are marked so", "program": "dft", "known_error": "Magnets with a gap are untested, and on ten faces of other crystals ionisation energies were on average 0.8 eV too low in r²SCAN and 0.4 eV off in HSE06, and up to 1.7 and 1.1 too low."}, "notes": ["The slab was started in the crystal's magnetic order, and no other was tried at the face.", "The band edges are the crystal's own, and leave out the face's states in the gap.", "The moments are sizes, for each element's outermost atoms, however deep those lie. Each is within a sphere whose radius is about 0.4 of its atom's shortest bond, so a change in that bond at the face changes the value by that alone.", "The cut leaves half of one plane on each side, and a face that ends in a whole plane can have very different values.", "The cut breaks 24.5 Ba–O (2.89 to 2.92 Å) and 7.3 Mg–O (2.08 Å) bonds per nm², for the two new faces together.", "The slab's atoms weren't shaken in DFT, so any distortion that orders the orbitals at the face may have been missed. In our tests with a U on six faces whose ions have a choice of orbitals, shaking lowered two surface energies, by 12 and 23%.", "The slab is bare and stoichiometric. A learned potential (PET-OMat) chose its cut and starting positions, from which r²SCAN relaxed it, with its middle held. A reconstruction may have been missed.", "The remaining notes are on the crystal's structure and ground state.", "r²SCAN can choose the wrong magnetic order, or give one to a crystal that really has none."], "caution": "The crystal's structure or ground state is in some doubt; see the notes after the results.", "structure": {"cell": {"a": 5.773, "c": 14.167}, "sites": [["Ba", "2b", 0, 0, 0.25], ["Ba", "4f", "1/3", "2/3", 0.0905], ["Mg", "2a", 0, 0, 0], ["Ru", "4f", "1/3", "2/3", 0.6536], ["O", "6h", 0.5165, 0.033, 0.25], ["O", "12k", 0.1717, 0.3434, 0.5833]], "relaxed_in": "r²SCAN", "starting_structure": "a calculated one from the Materials Project", "slab": {"atoms": 150, "thickness_A": 25.0, "surface_cell": {"a": 5.77, "b": 14.17, "gamma": 90.0}}}, "values": {"surface_energy_J_per_m2": 1.08, "ionisation_energy_eV": 3.68, "electron_affinity_eV": 2.31, "ionisation_energy_hse06_eV": 4.64, "electron_affinity_hse06_eV": 1.96, "gap_at_face_eV": 1.02, "filled_surface_states_above_valence_top_eV": 0.35, "tensile_surface_stress_averaged_over_directions_N_per_m": 0.0, "outer_atoms_move_out_from_slab_middle_A": {"Ba": -0.18, "Mg": -0.45}, "moment_within_spheres_of_topmost_atoms_μB": {"Ru": 1.39}, "their_moment_within_spheres_in_the_crystal_μB": {"Ru": 1.4}}, "ground_state": {"method": "r²SCAN", "program": "dft", "energy_above_hull_meV_per_atom": 0, "magnetic_order": "antiferromagnetic"}, "notes_on_the_results": {"notes": ["Another cut of this face gives 1.22 J/m².", "The remaining notes are on the crystal's structure and ground state.", "Without a U, the gap in r²SCAN of a compound with moments on an open d shell can be several times too narrow.", "The ground state leaves out spin–orbit coupling, which is strong on Ru, and can change or remove the moments, and with them the order and any gap."]}, "run_times": {"this_property": ["The learned potential PET-OMat, first guess at the structure, which DFT may not use (30 atoms): 9 s on 4 vCPUs (AMD EPYC).", "The learned potential PET-OMat, screening and relaxations of candidate slabs, 5 runs: from 1.9 min (at most 96 atoms, 1 face) to 13 min (at most 200 atoms, 9 faces) on 16 vCPUs (AMD EPYC), summing to 25 min.", "r²SCAN relaxation in a fixed cell, 8 runs (spin-polarised, cell with vacuum): from 71 s (60 atoms, 6 k-points, 7 steps) to 6.2 min (90 atoms, 21 k-points, 5 steps) on 16 vCPUs (AMD EPYC), summing to 30 min.", "r²SCAN relaxation in a fixed cell (150 atoms, 21 k-points, spin-polarised, cell with vacuum, 6 steps): 9.1 min on 32 vCPUs (AMD EPYC).", "r²SCAN single point, 17 runs (spin-polarised): from 44 s (60 atoms, 6 k-points, cell with vacuum) to 8.5 min (90 atoms, 40 k-points, cell with vacuum) on 16 vCPUs (AMD EPYC), summing to 43 min.", "r²SCAN single point (150 atoms, 40 k-points, spin-polarised, cell with vacuum): 14 min on 32 vCPUs (Intel Xeon).", "r²SCAN single point, 2 runs (30 atoms, spin-polarised): 31 s (32 k-points) and 87 s (40 k-points) on 4 vCPUs (AMD EPYC).", "HSE06 single point (30 atoms, 32 k-points, spin-polarised): 71 s on 16 vCPUs (AMD EPYC).", "r²SCAN single point with band energies (30 atoms, 32 k-points, bands at 1 k-point, spin-polarised): 29 s on 4 vCPUs (AMD EPYC).", "r²SCAN single point with band energies, 3 runs (bands at 18 k-points, spin-polarised, cell with vacuum): from 8.0 min (120 atoms, 15 k-points) to 13 min (150 atoms, 10 k-points) on 16 vCPUs (AMD EPYC), summing to 34 min.", "HSE06 single point (90 atoms, 8 k-points, spin-polarised, cell with vacuum): 22 min on 32 vCPUs (Intel Xeon).", "HSE06 single point, 3 runs (spin-polarised, cell with vacuum): from 4.2 min (60 atoms, 6 k-points) to 18 min (90 atoms, 6 k-points) on 16 vCPUs (AMD EPYC), summing to 28 min.", "Together these used 67 vCPU-hours.", "These runs were for 5 cuts of its faces together."]}}